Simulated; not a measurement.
{"step": "cyclo[CCHCHCHCHCH]* → cyclo[CCCHCHCHCH]* + H*", "face": "tetragonal WSi₂(112)", "about": "Part of a network of reactions for the thermal atomic layer deposition of WSi2 on itself. The slab was cut from the crystal at rev-vdW-DF2's lattice (a = 3.226, c = 7.858 Å), and is 8.4 Å thick, with its lowest 57% of atoms held and Si outermost. In rev-vdW-DF2 it had the lowest surface energy of 19 endings of 9 low-index faces that aren't polar, each in its smallest cell, at chemical potentials midway between those of the film's equilibria with its two neighbouring solids. In rev-vdW-DF2's tests of this slab with Cl, CO and an adatom, a finer k-mesh than the energies' moved an energy of adsorption by up to 0.005 eV (0.3%), a wider cell (where the site was the same) by 0.04 eV (2.4%), and more held layers by 0.09 eV (5.5%), where the percentages are of those energies' mean size. Its outer atoms shift off their symmetric places, in patterns that lie within 0.02 eV a cell of one another. The film is taken to be this form of the crystal, though it may grow in another, or be amorphous.", "method": "Plane-wave PAW DFT in our DFT code. rev-vdW-DF2 made the structures and vibrations, from starts that learned potentials proposed, and r²SCAN+rVV10, optB88-vdW and RPBE are single points on those structures. optB88-vdW is close kin to rev-vdW-DF2, so their agreement shows little, and RPBE has no dispersion, so it binds large fragments too weakly. A star marks what is adsorbed. Each fragment is alone in its cell on a clean face, where a film that grows is crowded and rough. Energies are electronic, with no zero-point energy unless they say so. The slab is W24Si60, with its lowest 48 atoms held, in a cell of 1.24 nm² by 27.5 Å, with a dipole correction. Its k-mesh is 2×2 shifted for structures and 3×3 for energies, which are extrapolated from a Gaussian smearing of 0.2 eV. Each energy had a search for lower electronic states. rev-vdW-DF2's also tested for a magnet, and the other methods have spin only where it found one. Wavenumbers are with the slab held still, so by the reduced mass the stretch of a bond to one of its atoms is too low, by up to about half where that atom is much the lighter. Reactants and products are each at their lowest found, and apart, from runs that aren't among those timed here. Atoms count as bonded within 1.22 times the sum of their covalent radii plus 0.1 Å, and hollows of different stacking aren't told apart.", "search": "The learned potential PET-MAD began 18 scans and 40 guesses with the bonds half made, and refined the lowest, which it also tried at 24 other places. Another learned potential climbed from 32 copies of the lowest tops. DFT tried 4 of the lowest paths, and a lower one may exist. Moves between sites and conformers are taken to be faster than the step. One calculator jumped between all these structures, which is the likely cause of any warning on its trajectory's energy.", "known_errors": ["Against 15 barriers of small molecules on Ru, Rh, Ir and NiAl, derived from measurements (three are those of functionals that match molecular beams, one of them RPBE), the mean absolute error was 0.41 eV (46% of the mean size) in rev-vdW-DF2, 0.50 (55%) in r²SCAN+rVV10, 0.35 (39%) in optB88-vdW and 0.16 (18%) in RPBE. On average rev-vdW-DF2 put the 7 from the gas 0.56 eV (77%) too low, the 5 splittings on the surface 0.29 eV (31%) too low and the 3 recombinations 0.28 eV (22%) too high. In rev-vdW-DF2, 29 differences between them of over 0.2 eV (0.87 on average) were 58% off, and 86% had the right sign. So rev-vdW-DF2 missed our pass mark (0.2 eV and 25%, with differences under 50% off and 85% right in sign). RPBE met it. Trends between faces are barely tested. No measured case had a halogen, a precursor or a large ligand, or was on Mo or a silicide.", "A random 162 steps were searched again on PET-MAD alone, about three times as hard and from another seed. In rev-vdW-DF2 its top was over 0.1 eV lower (about 14% of a typical barrier) in 24, and that much higher in 11. Only 10 of the lower ones were converged saddles that lead to the products, and those were at most 0.5 eV lower.", "As a test of the program alone, VASP made r²SCAN+rVV10 single points on the same structures for 1099 steps of smaller fragments without spin. Its barriers differed from our DFT code's by a mean 0.004 eV (0.6% of their mean size), and by at most 0.03."], "outcome": "The top is a saddle that was converged on DFT's forces, with a negative curvature along its mode. DFT relaxations from its two sides gave the structures before and after it. Those could stop at 0.05 eV/Å, so either may be a shelf and no true minimum.", "top_above_the_reactants_eV": {"rev-vdW-DF2": 1.61, "r²SCAN+rVV10": 1.66, "optB88-vdW": 1.71, "RPBE": 1.95, "range": "0.34 eV, 20% of their mean size (0.10 eV without RPBE)"}, "reaction_energy_eV": {"rev-vdW-DF2": 0.18, "r²SCAN+rVV10": 0.09, "optB88-vdW": 0.18, "RPBE": 0.4, "range": "0.31 eV, 146% of their mean size (0.09 eV without RPBE)", "signs": "agree"}, "rates": {"about": "By transition-state theory, at kT/h over the highest in free energy of the top and the two sides, with no tunnelling, diffusion or count of equivalent paths. Where two fragments meet, a constant is per site, and is to be multiplied by both coverages. The adsorbate's atoms vibrate harmonically on a rigid slab, with imaginary modes and those under 50 cm⁻¹ raised to that, which understates the entropy of what is loosely bound.", "°C": [200, 300, 400], "forward": {"rev-vdW-DF2_zero_point_change_to_the_top_eV": -0.19, "rev-vdW-DF2_prefactor_over_the_top_at_300_°C_per_s": "1.6e+12", "log10_rate_constant_per_s": {"rev-vdW-DF2": [-3.0, -0.3, 1.6], "r²SCAN+rVV10": [-3.5, -0.7, 1.2], "optB88-vdW": [-4.0, -1.2, 0.9], "RPBE": [-6.7, -3.3, -1.0], "range": [3.7, 3.0, 2.6], "range_without_RPBE": [1.0, 0.9, 0.7]}}, "backward": {"rev-vdW-DF2_zero_point_change_to_the_top_eV": -0.07, "rev-vdW-DF2_prefactor_over_the_top_at_300_°C_per_s": "9.2e+12", "log10_rate_constant_per_s": {"rev-vdW-DF2": [-1.6, 1.0, 2.8], "r²SCAN+rVV10": [-3.0, -0.2, 1.8], "optB88-vdW": [-2.6, 0.2, 2.1], "RPBE": [-2.9, -0.1, 1.9], "range": [1.4, 1.2, 1.0], "range_without_RPBE": [1.4, 1.2, 1.0]}}}, "in_rev-vdW-DF2": {"apart": {"cyclo[CCHCHCHCHCH]*": "C to 1 Si", "cyclo[CCCHCHCHCH]*": "C to 1 Si (×2)", "H*": "H to 1 Si"}, "along_the_path": {"before": {"eV_against_the_top_on_the_structures_mesh": -1.65, "parting_C2–H3_Å": 1.09, "bonded": "C to 1 Si"}, "top": {"eV_against_the_top_on_the_structures_mesh": 0.0, "parting_C2–H3_Å": 1.64, "bonded": "C to 1 Si; C to 1 W; H to 1 Si and 1 W"}, "after": {"eV_against_the_top_on_the_structures_mesh": -0.13, "parting_C2–H3_Å": 2.17, "bonded": "C to 1 Si; C to 1 W; H to 1 Si and 1 W"}}, "at_the_top": {"bonds_to_the_slab_Å": {"C1–Si(s)": [1.83], "C2–W(s)": [2.38], "H3–Si(s)": [1.78], "H3–W(s)": [1.84]}, "own_bonds_Å": {"C1–C2": 1.41, "C2–C4": 1.41, "C4–C6": 1.4, "C6–C8": 1.4, "C1–C10": 1.4, "C8–C10": 1.39}, "bader_charge_e": -1.27, "bader_charges_e": {"C1": -0.71, "C2": -0.28, "C4": -0.04, "C6": -0.01, "C8": -0.01, "C10": -0.01}, "work_function_eV": {"clean": 4.63, "with_it": 4.2}, "d_band_centre_of_the_bonded_atoms_when_clean_eV": -0.31, "largest_move_of_a_slab_atom_Å": 0.38, "wavenumbers_cm-1": "404i 47 92 124 219 270 319 411 483 551 616 671 706 719 834 916 962 966 1025 1040 1117 1151 1218 1305 1394 1411 1485 1533 1551 2974 3067 3078 3097", "structure_Å": "C1 0.00 0.00 1.69; C2 0.82 1.09 1.31; H3 0.20 2.25 0.33; C4 1.41 1.84 2.34; H5 1.97 2.76 2.12; C6 1.26 1.46 3.68; H7 1.74 2.05 4.46; C8 0.49 0.34 4.02; H9 0.38 0.06 5.07; C10 -0.16 -0.39 3.02; H11 -0.78 -1.25 3.28; Si(s) -0.52 -0.57 0.03; W(s) 0.96 1.31 -1.05; Si(s) 0.13 3.80 -0.54"}}, "run_times": ["a search for a fragment's poses with the learned potential PET-MAD (95 atoms): 986 s on 16 vCPUs (AMD EPYC).", "a search for a step's saddles with the learned potential PET-MAD (95 atoms): 2,009 s on 16 vCPUs (Intel Xeon).", "rev-vdW-DF2 search for a saddle and its ends in our DFT code, with the learned potential PET-MAD choosing the steps, 2 runs (95 atoms): 731 to 864 s each on 16 vCPUs (AMD EPYC, Intel Xeon).", "rev-vdW-DF2 relaxation of a slab in our DFT code (84 atoms): 26 s on 16 vCPUs (AMD EPYC).", "rev-vdW-DF2 single point on a slab in our DFT code, with a search for lower electronic states, 3 runs (84 to 95 atoms): 15 to 298 s each on 16 vCPUs (AMD EPYC).", "r²SCAN+rVV10 single point on a slab in our DFT code, with a search for lower electronic states, 2 runs (84 to 95 atoms): 90 to 262 s each on 16 vCPUs (AMD EPYC, Intel Xeon).", "optB88-vdW single point on a slab in our DFT code, with a search for lower electronic states, 2 runs (84 to 95 atoms): 30 to 91 s each on 16 vCPUs (AMD EPYC).", "RPBE single point on a slab in our DFT code, with a search for lower electronic states, 2 runs (84 to 95 atoms): 39 to 61 s each on 16 vCPUs (AMD EPYC, Intel Xeon).", "searches for saddles and their ends with a learned potential, and not DFT (95 atoms): 9 s on one shared H100.", "rev-vdW-DF2 force constants of an adsorbate by finite differences in our DFT code, 2 runs (95 atoms): 438 to 466 s each on 16 vCPUs (AMD EPYC)."]}